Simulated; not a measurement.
{"formula": "SrSi2", "space_group": "P4_332", "property": "core-level shift in X-ray photoemission", "of": {"line": "Si 2p", "reference": "silicon, in space group 227"}, "method": {"name": "r²SCAN without spin–orbit coupling, with a core electron lifted to the Fermi level on one atom in a supercell of 24 atoms, and the valence electrons relaxed (ΔSCF). Our own script subtracts the reference crystal's result", "program": "VASP 6.6.1, with our DFT code and pydefect 0.10.1 for a charged supercell's images", "known_error": "In our tests on 43 lines of metals it missed the measured shifts by 0.3 eV on average, and Pd's and Pt's in intermetallics were about 0.6 too high."}, "notes": ["The reference is counted from its valence band's top, so the shift is higher than it would be from its Fermi level, by up to its gap. The reference's hole is corrected for its periodic images, and that is subtracted with it.", "A positive shift is a higher binding energy than the reference's. The initial-state part is from the level's depth in the ground state, and the screening part is positive where the hole is screened less well than in the reference. Satellites, vibrations and surfaces are left out.", "The level's depth is from the crystal's own cell, and the screening part from two runs of the supercell with the same settings, with the hole and without. There the hole's atom is a species of its own, and the others may have softer PAW files.", "The reference was calculated at its measured structure."], "caution": "The crystal's structure or ground state is in some doubt; see the notes after the results.", "structure": {"cell": {"a": 6.544}, "sites": [["Sr", "4a", 0.125, 0.125, 0.125], ["Si", "8c", 0.4218, 0.4218, 0.4218]], "relaxed_in": "r²SCAN", "starting_structure": "a measured one from the Crystallography Open Database"}, "values": {"binding_energy_from_the_fermi_level_eV": 99.02, "binding_energy_shift_eV": 0.23, "initial_state_part_eV": 0.6, "screening_part_eV": -0.38, "counted_from": "the Fermi level", "reference_counted_from": "the valence band's top"}, "ground_state": {"method": "r²SCAN", "program": "our DFT code", "energy_above_hull_meV_per_atom": 0, "magnetic_order": "none"}, "notes_on_the_results": {"notes": ["The remaining notes are on the crystal's structure and ground state.", "The ground state's bands, in r²SCAN, touch or overlap only slightly, and that functional can close a real gap."]}, "run_times": {"this_property": ["Our DFT code, r²SCAN DFPT permittivity and Born charges with their ground state (2 atoms, 9×9×9 k-mesh, 9×9×9 k-mesh for the density and further k-points of its own for the field's response): 3 s on 4 vCPUs (AMD EPYC).", "pydefect, image-charge correction: 2 s on 4 vCPUs (AMD EPYC).", "Its runs, timed or not, include those on its reference."]}}